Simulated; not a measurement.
{"formula": "TlMgPO4·6H2O", "space_group": "Pmn2_1", "property": "effective masses", "method": {"name": "r²SCAN+rVV10 without spin–orbit coupling or phonons, as the bare bands' conductivity masses, averaged over each edge's carriers at 300 K", "program": "The DFT code and BoltzTraP2 26.3.1"}, "notes": ["The layers lie in the ac plane.", "A carrier's mass is the harmonic mean over directions.", "The distance to the next band is the least at one k-point, among the states within 0.1 eV of the edge.", "Spin–orbit coupling on its heavy atoms can change the masses markedly.", "Coordinates of k are in the reciprocal axes of the conventional cell.", "The remaining notes are on the crystal's structure and ground state.", "The gap in r²SCAN+rVV10 is typically 20 to 30% too narrow, by our tests.", "With spin–orbit coupling a gap in r²SCAN+rVV10 is usually too narrow, so it needn't be nearer the real one than the gap without."], "caution": "Some of these results are doubtful; see the notes after them.", "values": {"electron_mass_mₑ": 1.1, "electron_masses_by_direction_mₑ": {"along c": 0.83, "along a": 1.0, "along b": 1.6}, "electron_mass_within_layers_mₑ": 0.92, "electron_density_of_states_mass_mₑ": 1.1, "effective_density_of_conduction_states_at_300_K_per_cm3": 2.8e+19, "conduction_bottom_at": "Γ", "distance_to_the_next_conduction_band_eV": 0.6, "hole_mass_mₑ": 13, "hole_masses_by_direction_mₑ": {"along c": 8.3, "along a": 11, "along b": 42}, "hole_mass_within_layers_mₑ": 9.5, "hole_density_of_states_mass_mₑ": 17, "effective_density_of_valence_states_at_300_K_per_cm3": 1.8e+21, "valence_top_at": "near k = (0.34, 0.42, 0)", "distance_to_the_next_valence_band_eV": 0.0}, "structure": {"cell": {"a": 6.764, "b": 6.088, "c": 11.146}, "sites": [["Tl", "2a", 0, 0.1332, 0.0083], ["Mg", "2a", 0, 0.1143, 0.3539], ["H", "2a", 0, 0.6634, 0.3849], ["H", "2a", 0, 0.7681, 0.5161], ["H", "4b", 0.1184, 0.4936, 0.2344], ["H", "4b", 0.1748, 0.6834, 0.9226], ["H", "4b", 0.1758, 0.8903, 0.706], ["H", "4b", 0.2052, 0.2906, 0.5444], ["H", "4b", 0.2474, 0.1379, 0.7208], ["P", "2a", 0, 0.5111, 0.7211], ["O", "2a", 0, 0.4304, 0.2755], ["O", "2a", 0, 0.5401, 0.8579], ["O", "2a", 0, 0.7398, 0.6596], ["O", "2a", 0, 0.8026, 0.4286], ["O", "4b", 0.1872, 0.3868, 0.6805], ["O", "4b", 0.2103, 0.0168, 0.2322], ["O", "4b", 0.2279, 0.2202, 0.4649]], "relaxed_in": "r²SCAN+rVV10", "starting_structure": "a calculated one from the Materials Project"}, "ground_state": {"method": "r²SCAN+rVV10", "program": "dft", "energy_above_hull_meV_per_atom": 0, "magnetic_order": "none"}, "notes_on_the_results": {"on_the_method": {"known_error": "We have no test on bands as narrow as its holes', whose masses depend strongly on the functional, and whose real carriers often hop as small polarons."}}, "run_times": {"this_property": ["r²SCAN+rVV10 single point with band energies, 7 runs (50 atoms, 24 k-points): from 12 s (bands at 1 k-point) to 83 s (bands at 320 k-points) on 16 vCPUs (AMD EPYC), summing to 5.0 min.", "BoltzTraP2, band interpolation and Boltzmann transport (50 atoms, 8 bands, 475 irreducible k-points): 10 s on 4 vCPUs (AMD EPYC).", "Together these used 81 vCPU-minutes."]}}